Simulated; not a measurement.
{"formula": "W2Cr3Mn", "space_group": "R-3m", "property": "magnetic ordering temperature, exchange couplings and magnons", "method": {"name": "r²SCAN linear response, with a classical Monte Carlo", "program": "The DFT code and UppASD 6.0.2"}, "notes": ["The spins are turned slightly, with all the electrons free to relax, and the energy is mapped on E = −Σ J e·e over pairs of unit vectors, so a positive J favours parallel spins.", "The response is on a k-mesh of 594 points, with 132 empty bands and a smearing of 0.1 eV.", "The model leaves out anisotropy, which can hold a collinear order against a small gain.", "The Curie–Weiss temperature is much rougher than an ordering temperature, and can have the wrong sign where couplings compete.", "A coupling's neighbours are the number of such pairs that an atom of its first site has, on average.", "The values leave out spin–orbit coupling.", "The remaining notes are on the crystal's structure and ground state.", "r²SCAN puts the magnetic metals Cr, Fe and Co too low in energy beside many of their compounds, so one that has been made can seem unstable, most of all where that element is among its competing phases.", "A non-collinear magnetic order, of which none was calculated, may be lower.", "r²SCAN can give a metal moments that are too large, or that the real one lacks, and can choose the wrong order."], "caution": "Some of these results are doubtful; see the notes after them.", "structure": {"cell": {"a": 4.707, "c": 12.168}, "sites": [["W", "6c", 0, 0, 0.3781], ["Cr", "9d", 0.5, 0, 0.5], ["Mn", "3a", 0, 0, 0]], "relaxed_in": "r²SCAN", "starting_structure": "a calculated one from the Alexandria database"}, "values": {"neel_temperature_K": null, "mean_field_temperature_K": null, "curie_weiss_temperature_K": 176, "model_keeps_the_order": false, "magnon_bandwidth_meV": null, "mean_spins_with_what_they_induce_μB": {"Mn": 3.18}, "chief_couplings": [{"pair": "Mn–Mn", "distance_Å": 4.71, "neighbours": 6, "spins": "67% opposed", "J_meV": -7.1}, {"pair": "Mn–Mn", "distance_Å": 4.88, "neighbours": 6, "spins": "67% opposed", "J_meV": 11.1}, {"pair": "Mn–Mn", "distance_Å": 6.78, "neighbours": 2, "spins": "parallel", "J_meV": 4.8}, {"pair": "Mn–Mn", "distance_Å": 6.78, "neighbours": 4, "spins": "parallel", "J_meV": 2.2}, {"pair": "Mn–Mn", "distance_Å": 8.15, "neighbours": 2, "spins": "parallel", "J_meV": -1.2}, {"pair": "Mn–Mn", "distance_Å": 8.15, "neighbours": 4, "spins": "opposed", "J_meV": 0.2}, {"pair": "Mn–Mn", "distance_Å": 8.25, "neighbours": 4, "spins": "opposed", "J_meV": -0.8}, {"pair": "Mn–Mn", "distance_Å": 8.25, "neighbours": 8, "spins": "half opposed", "J_meV": -0.1}, {"pair": "Mn–Mn", "distance_Å": 8.55, "neighbours": 2, "spins": "parallel", "J_meV": 2.0}, {"pair": "Mn–Mn", "distance_Å": 8.55, "neighbours": 4, "spins": "opposed", "J_meV": 1.1}, {"pair": "Mn–Mn", "distance_Å": 9.41, "neighbours": 4, "spins": "parallel", "J_meV": 1.6}, {"pair": "Mn–Mn", "distance_Å": 9.41, "neighbours": 2, "spins": "parallel", "J_meV": -0.2}]}, "ground_state": {"method": "r²SCAN", "program": "dft", "energy_above_hull_meV_per_atom": 234, "magnetic_order": "antiferromagnetic", "kind_of_order_is_decided_in_this_method": false}, "notes_on_the_results": {"notes": ["With all its spins parallel, the crystal lies 2.4 meV per spin above this order in r²SCAN, which is far more than in the model. So its spins don't follow the model, and none of these values can be relied on.", "In this calculation it is a metal. The moment on Cr (0.25 μB) counts as induced, and not as a spin.", "All of one atom's couplings add up to: Mn +25.7 meV. In such a sum each counts as positive where it favours this order. The model fades them out between 7 and 14 Å, and each sum is of the faded ones, though the chief couplings are given whole. Pairs that the crystal's symmetry relates have different couplings in this order, which no Heisenberg model on a rigid lattice would give. One cause may be that the order strains the cell, so that the pairs' lengths differ from those listed by up to 0.03 Å. The couplings are therefore averaged, and then add up to: Mn +12.2 meV. In the model, parallel spins lie 17 meV per spin below this order, with the structure held.", "Cooled in UppASD, the model ends in another collinear order, 17 meV per spin below this order. That gain is 73.1% of the cooled state's energy. In that state the Mn–Mn pairs at 4.71 Å that are opposed in this order have a mean cosine of +1.00, and the Mn–Mn pairs at 4.88 Å that are opposed in this order have a mean cosine of +1.00. That is for the averaged couplings. With those that were calculated, a small turn lowers this order's energy markedly, so a canted state or another order may lie lower.", "In a classical Monte Carlo (UppASD) the cooled state orders at 91 K, against 176 K in mean field. Since that state isn't the collinear order that was calculated, neither of its temperatures is given as a value. Couplings from small turns may not hold so far from the calculated order, so they suggest only that turning some spins would lower it.", "The remaining notes are on the crystal's structure and ground state.", "The magnetic order is undecided, since the lowest states are too close to rank with confidence.", "In its magnetic order, a distortion strains the crystal by up to 0.4%, which is averaged out in the structure that is given."]}, "run_times": {"this_property": ["r²SCAN single point (12 atoms, 96 k-points, spin-polarised, light settings): 20 s on 4 vCPUs (AMD EPYC).", "r²SCAN single point with exchange couplings (12 atoms, 594 k-points, spin-polarised): 70 min on 16 vCPUs (Intel Xeon).", "UppASD, classical Heisenberg Monte Carlo temperature scan with the model's ground state (2 spins and 140 couplings per cell, supercells of some thousands of spins): 27 s on 16 vCPUs (Intel Xeon).", "Together these used 19 vCPU-hours."]}}